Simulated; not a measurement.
{"material": "amorphous SiO₂/largely crystalline HfO₂ with an oxide layer of 50% Ca and 50% Ga", "family": "dipole layers between amorphous silica and largely crystalline hafnia", "design": {"dopant": "Ca", "codopant": "Ga", "share": 50}, "added_cations_1e14_per_cm2": {"Ca": 3.63, "Ga": 3.63}, "method": "Learned potentials made this structure. NEP89 quenched the two films, and PET-MAD relaxed them, and then, with every mass set to 25 u, melted the middle of the stack at 5000 K, held it at 3200 K for 4.5 ps, cooled it to 1400 K in 9 ps and then to 100 K, and relaxed it. r²SCAN at 500 eV (PAW, Γ point, dipole correction) then relaxed it for up to 12 steps, towards 0.12 eV/Å. Atoms tagged 0 stayed where the potentials put them, and those tagged 2 moved as one body. The undoped stacks' and crystalline oxides' values were calculated beforehand in the DFT code, with the same PAW files. A threshold shift is the vacuum step of a blank, which is the same stack with a layer of HfO₂, less this stack's.", "check_against_measurements": "This method missed its check: for six elements, differences between mean shifts were 0.32 V off, where 0.25 was allowed and predicting no change gives 0.44. That supports a large change's direction, and not its size. The other quantities are unchecked. No measured shift was compared for Ca. No measured shift was compared for Ga.", "limits": "There is no silicon channel, gate metal or fixed charge, and the layer was put at the interface by hand. The potentials have no explicit long-range electrostatics. PET-MAD's energies favour large dipoles more than r²SCAN's do, so it probably exaggerates differences between layers. The slab's free faces can set its gap. The melt's height is fixed by an assumed volume for each oxide, which the added thickness mostly repeats.", "note": "This is one small glass. Its step scatters from glass to glass by 0.6 to 1.2 V, depending on the layer, so only the mean of many is a prediction. A state's shares are as the DFT code divides it among the atoms, and another division would give other shares.", "zero_of_the_shifts": "The blank only adds HfO₂ to HfO₂, which should shift nothing, yet its vacuum step lies 0.26 ± 0.05 V from that of the stack with no layer, for an unknown cause. So the zero of these shifts is unsure by about that much, and those from the blank were mostly more negative than the measured ones.", "threshold_shift_of_all_cells_V": {"mean": -0.454, "standard_error": 0.081, "cells": 127, "mean_from_the_stack_with_no_layer": -0.193}, "r2SCAN": {"vacuum_step_hafnia_less_silica_eV": -1.703, "slab_gap_eV": 3.976, "highest_filled_state_shares": {"O": 0.94, "Si": 0.03, "Hf": 0.01, "Ga": 0.0, "Ca": 0.02}, "lowest_empty_state_shares": {"O": 0.4, "Si": 0.0, "Hf": 0.6, "Ga": 0.0, "Ca": 0.0}, "threshold_shift_V": 0.043, "largest_force_left_eV_per_angstrom": 0.099, "dopants": {"Ca": {"effective_coordination_number": 4.35, "oxygen_bond_angstrom": 2.354, "share_of_its_oxygens_on_Si": 0.54, "share_of_its_oxygens_on_Hf": 0.46}, "Ga": {"effective_coordination_number": 3.83, "oxygen_bond_angstrom": 1.842, "share_of_its_oxygens_on_Si": 0.2, "share_of_its_oxygens_on_Hf": 0.8}}, "Si_O_Si_bridges": 44, "oxygens_on_one_Si": 8, "O_O_bonds": 0}, "structure_from_the_learned_potentials": {"cell_angstrom": [10.5, 10.5, 29.0], "elements": "O O O O O O Si O O O O Si O Si O O O O O O Si Si O O O Si O O Si Si O O Si O O O Si Si O O O Si O Si O Si O O O O O Si Si Si O O Si Si O Si O Si O Si O O O Si O O O Si O Hf Hf O O Hf O Hf Hf O O Hf O O Hf O O O O O Hf Hf Hf O O O O O O Hf O Hf O O O Hf O Hf O Hf Hf Hf O O Hf O O O O O O Hf O O O O O O O O Hf O O O Hf Hf O O Hf Hf O O Ga Ca O O O O Ca O Ca Ga Ga Ga O O Ca O O O", "tags": "011100101001001010101011100101000010110010110100011001110010010011011101122211221122222221111111222122221222111221111121211112221121122121222111111111111111111111", "positions_angstrom": [[5.513, 0.102, 5.743], [9.5, 0.744, 10.012], [10.23, 6.708, 12.381], [6.039, 7.303, 10.728], [1.048, 9.253, 6.506], [4.401, 6.578, 8.631], [4.303, 3.665, 9.884], [0.268, 1.223, 5.702], [5.661, 1.45, 13.035], [9.171, 1.807, 7.688], [7.974, 6.078, 5.574], [4.218, 1.934, 12.477], [6.774, 4.021, 6.552], [9.333, 6.546, 8.315], [8.098, 0.568, 12.275], [2.059, 8.61, 8.82], [9.03, 8.934, 11.001], [5.366, 3.629, 8.633], [9.258, 6.588, 9.938], [2.837, 3.448, 9.193], [5.03, 7.759, 9.569], [8.251, 4.642, 6.352], [4.104, 5.029, 10.783], [7.825, 7.228, 12.404], [3.411, 3.015, 13.323], [6.03, 10.327, 8.757], [4.247, 4.987, 6.589], [6.842, 0.015, 10.161], [10.263, 1.562, 8.84], [2.389, 8.439, 10.377], [8.074, 7.434, 7.761], [4.642, 2.486, 6.334], [9.298, 1.867, 6.068], [9.106, 3.44, 5.63], [0.698, 0.542, 13.256], [2.879, 0.58, 6.242], [6.734, 0.259, 13.156], [9.859, 5.649, 13.717], [4.71, 0.629, 8.216], [7.489, 8.835, 5.647], [3.351, 0.522, 12.527], [4.408, 0.924, 6.626], [2.133, 6.902, 10.771], [1.768, 0.468, 12.077], [7.22, 0.104, 7.703], [2.715, 5.572, 11.496], [5.75, 8.758, 8.52], [9.016, 5.047, 7.741], [2.831, 7.26, 6.686], [1.664, 1.716, 11.017], [1.623, 9.496, 11.322], [1.318, 0.357, 6.622], [1.547, 7.996, 7.412], [1.6, 3.136, 10.221], [0.548, 4.495, 13.904], [1.601, 4.379, 11.256], [7.268, 7.373, 6.327], [4.265, 6.544, 7.009], [6.097, 9.316, 12.674], [5.257, 3.793, 7.021], [1.049, 0.831, 8.159], [6.27, 7.694, 12.297], [5.643, 7.14, 6.367], [7.098, 10.354, 6.091], [4.559, 2.462, 10.95], [3.988, 8.665, 10.443], [0.276, 7.023, 7.695], [8.369, 10.415, 10.798], [2.863, 5.856, 13.068], [0.225, 3.012, 9.394], [8.124, 0.929, 5.43], [9.101, 7.329, 11.377], [5.724, 8.101, 15.995], [0.474, 1.852, 23.14], [0.475, 7.107, 23.138], [5.727, 3.005, 23.561], [0.304, 7.711, 18.048], [5.978, 3.604, 17.806], [9.228, 8.256, 23.563], [9.225, 9.692, 22.034], [0.74, 0.84, 19.468], [5.538, 7.116, 19.125], [2.219, 8.254, 23.564], [7.474, 7.108, 23.143], [7.474, 0.602, 21.553], [3.974, 0.602, 21.551], [2.224, 4.441, 22.041], [5.725, 8.256, 23.57], [9.225, 5.814, 23.511], [2.551, 1.862, 18.998], [3.398, 6.95, 17.311], [2.142, 4.687, 19.898], [3.878, 5.88, 19.427], [2.182, 8.566, 17.903], [7.235, 0.819, 19.475], [9.237, 10.193, 19.745], [7.478, 3.329, 21.746], [3.974, 5.854, 21.556], [0.478, 5.845, 21.558], [8.579, 4.682, 13.59], [0.476, 3.319, 21.749], [3.974, 7.105, 23.142], [5.722, 0.564, 23.508], [2.223, 9.69, 22.033], [5.491, 1.907, 19.16], [0.474, 8.569, 21.74], [2.227, 5.812, 23.512], [5.726, 4.445, 22.037], [0.526, 4.895, 17.746], [4.011, 0.544, 19.43], [9.25, 4.702, 19.845], [5.724, 9.693, 22.039], [9.228, 4.443, 22.04], [7.859, 1.175, 16.274], [5.795, 4.718, 19.879], [9.715, 0.235, 15.64], [9.288, 3.79, 17.854], [5.769, 9.897, 19.921], [2.222, 3.001, 23.569], [0.17, 2.482, 18.563], [3.975, 3.328, 21.752], [3.928, 4.277, 18.034], [2.25, 9.918, 19.929], [1.975, 3.391, 17.65], [4.005, 9.698, 17.917], [9.223, 0.562, 23.507], [3.975, 8.576, 21.753], [0.474, 0.595, 21.555], [1.669, 2.062, 16.226], [7.596, 4.96, 17.835], [7.473, 5.855, 21.559], [0.815, 10.225, 17.88], [7.472, 6.178, 19.464], [9.225, 3.004, 23.566], [5.723, 5.814, 23.511], [5.668, 4.966, 16.186], [7.475, 1.858, 23.136], [0.511, 6.106, 19.466], [7.474, 8.576, 21.752], [2.223, 0.56, 23.505], [3.973, 1.854, 23.137], [5.891, 8.658, 17.798], [2.308, 7.226, 19.558], [6.201, 2.266, 16.427], [9.317, 8.564, 18.75], [7.16, 6.116, 14.904], [1.9, 9.219, 15.769], [9.003, 2.881, 16.074], [7.93, 2.357, 18.45], [2.612, 4.503, 15.822], [10.394, 8.857, 14.409], [9.264, 7.201, 20.025], [9.822, 2.569, 13.95], [2.381, 4.349, 14.022], [4.0, 5.489, 16.406], [0.996, 0.389, 16.115], [7.755, 7.817, 18.126], [5.456, 6.97, 13.438], [4.202, 8.521, 14.521], [9.595, 6.77, 14.861], [7.205, 10.34, 17.71], [7.204, 0.206, 14.674]]}, "structure_after_r2SCAN": {"cell_angstrom": [10.5, 10.5, 29.0], "elements": "O O O O O O Si O O O O Si O Si O O O O O O Si Si O O O Si O O Si Si O O Si O O O Si Si O O O Si O Si O Si O O O O O Si Si Si O O Si Si O Si O Si O Si O O O Si O O O Si O Hf Hf O O Hf O Hf Hf O O Hf O O Hf O O O O O Hf Hf Hf O O O O O O Hf O Hf O O O Hf O Hf O Hf Hf Hf O O Hf O O O O O O Hf O O O O O O O O Hf O O O Hf Hf O O Hf Hf O O Ga Ca O O O O Ca O Ca Ga Ga Ga O O Ca O O O", "tags": "011100101001001010101011100101000010110010110100011001110010010011011101122211221122222221111111222122221222111221111121211112221121122121222111111111111111111111", "positions_angstrom": [[5.513, 0.102, 5.743], [9.54, 0.672, 9.968], [10.345, 6.673, 12.363], [6.128, 7.241, 10.649], [1.048, 9.253, 6.506], [4.401, 6.578, 8.631], [4.319, 3.641, 9.878], [0.268, 1.223, 5.702], [5.813, 1.342, 12.987], [9.171, 1.807, 7.688], [7.974, 6.078, 5.574], [4.391, 1.864, 12.4], [6.774, 4.021, 6.552], [9.333, 6.546, 8.315], [8.21, 0.536, 12.207], [2.059, 8.61, 8.82], [9.064, 8.863, 10.965], [5.366, 3.629, 8.633], [9.313, 6.525, 9.932], [2.837, 3.448, 9.193], [5.066, 7.739, 9.56], [8.251, 4.642, 6.352], [4.125, 4.993, 10.788], [7.916, 7.106, 12.373], [3.624, 2.977, 13.228], [6.03, 10.327, 8.757], [4.247, 4.987, 6.589], [6.874, -0.019, 10.148], [10.263, 1.562, 8.84], [2.434, 8.44, 10.372], [8.074, 7.434, 7.761], [4.642, 2.486, 6.334], [9.298, 1.867, 6.068], [9.106, 3.44, 5.63], [0.909, 0.55, 13.336], [2.879, 0.58, 6.242], [6.87, 0.134, 13.095], [10.023, 5.464, 13.599], [4.71, 0.629, 8.216], [7.489, 8.835, 5.647], [3.489, 0.492, 12.4], [4.408, 0.924, 6.626], [2.184, 6.909, 10.795], [1.891, 0.462, 12.079], [7.22, 0.104, 7.703], [2.746, 5.558, 11.495], [5.75, 8.758, 8.52], [9.016, 5.047, 7.741], [2.831, 7.26, 6.686], [1.672, 1.737, 11.06], [1.67, 9.508, 11.313], [1.318, 0.357, 6.622], [1.547, 7.996, 7.412], [1.607, 3.135, 10.226], [0.697, 4.321, 13.826], [1.601, 4.401, 11.227], [7.268, 7.373, 6.327], [4.265, 6.544, 7.009], [6.239, 9.202, 12.592], [5.257, 3.793, 7.021], [1.049, 0.831, 8.159], [6.362, 7.584, 12.224], [5.643, 7.14, 6.367], [7.098, 10.354, 6.091], [4.683, 2.41, 10.874], [4.037, 8.64, 10.448], [0.276, 7.023, 7.695], [8.411, 10.346, 10.743], [2.897, 5.796, 13.074], [0.213, 2.999, 9.43], [8.124, 0.929, 5.43], [9.185, 7.267, 11.363], [6.319, 7.809, 15.774], [0.984, 1.436, 22.968], [0.985, 6.691, 22.966], [6.237, 2.589, 23.39], [0.779, 7.36, 17.865], [6.394, 3.272, 17.574], [9.738, 7.84, 23.391], [9.735, 9.276, 21.862], [1.249, 0.415, 19.261], [5.929, 6.611, 18.755], [2.73, 7.838, 23.392], [7.984, 6.692, 22.971], [7.984, 0.187, 21.382], [4.484, 0.186, 21.38], [2.735, 4.025, 21.87], [6.235, 7.84, 23.399], [9.735, 5.398, 23.34], [3.063, 1.464, 18.818], [3.72, 6.884, 16.363], [2.624, 4.28, 19.766], [4.423, 5.366, 19.347], [2.63, 8.198, 17.472], [7.692, 0.417, 19.301], [9.756, 9.773, 19.565], [7.988, 2.913, 21.575], [4.485, 5.438, 21.384], [0.988, 5.429, 21.387], [8.76, 4.519, 13.319], [0.986, 2.904, 21.577], [4.484, 6.689, 22.971], [6.232, 0.149, 23.336], [2.734, 9.274, 21.861], [5.977, 1.499, 18.986], [0.984, 8.153, 21.568], [2.737, 5.396, 23.341], [6.236, 4.029, 21.865], [0.966, 4.509, 17.588], [4.488, 0.115, 19.241], [9.708, 4.293, 19.653], [6.234, 9.277, 21.867], [9.738, 4.027, 21.868], [8.308, 0.784, 16.144], [6.312, 4.293, 19.728], [10.028, -0.283, 15.64], [9.755, 3.357, 17.646], [6.242, 9.468, 19.755], [2.733, 2.586, 23.398], [0.667, 2.096, 18.406], [4.485, 2.912, 21.58], [4.367, 3.958, 17.839], [2.748, 9.51, 19.775], [2.428, 2.986, 17.481], [4.476, 9.292, 17.693], [9.734, 0.146, 23.335], [4.486, 8.16, 21.582], [0.984, 0.18, 21.383], [2.105, 1.704, 16.065], [8.065, 4.53, 17.64], [7.984, 5.439, 21.387], [1.388, 9.906, 17.626], [8.002, 5.727, 19.279], [9.735, 2.588, 23.395], [6.233, 5.398, 23.339], [6.041, 4.664, 16.014], [7.985, 1.443, 22.964], [1.029, 5.709, 19.249], [7.984, 8.16, 21.58], [2.733, 0.144, 23.333], [4.484, 1.439, 22.966], [6.365, 8.256, 17.594], [2.935, 6.712, 18.988], [6.622, 1.912, 16.284], [9.791, 8.16, 18.59], [7.35, 5.959, 14.689], [2.222, 8.95, 15.424], [9.448, 2.483, 15.844], [8.476, 1.879, 18.242], [2.943, 4.181, 15.731], [10.663, 8.445, 14.316], [9.793, 6.769, 19.847], [9.867, 2.458, 13.585], [2.522, 4.211, 13.965], [4.36, 5.206, 16.162], [1.332, 0.105, 15.801], [8.207, 7.412, 18.046], [5.535, 6.789, 13.298], [4.398, 8.204, 14.594], [9.743, 6.476, 14.823], [7.641, 9.935, 17.557], [7.461, -0.017, 14.556]]}, "run_times": ["melt and quench of 2 cells with the learned potential PET-MAD, 64 runs (162 atoms): 1,924 to 5,153 s each on 4 vCPUs (AMD EPYC, Intel Xeon).", "r²SCAN relaxation, 127 runs (162 atoms): 104 to 951 s each on 16 vCPUs (AMD EPYC, Intel Xeon).", "HSE06 single point, 4 runs (162 atoms): 453 to 1,264 s each on 16 vCPUs (AMD EPYC, Intel Xeon)."]}